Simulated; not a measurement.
{"formula": "Cd(OH)2", "space_group": "Cm", "property": "electric field gradients and quadrupole couplings", "method": {"name": "r²SCAN", "program": "dft", "known_error": "In our tests on 74 crystals, 83 quadrupole couplings of various elements lay typically 10% from the measured ones, and within 25% four times in five, though small ones can be far off."}, "notes": ["The gradients are for atoms at rest. Vzz is the tensor's principal value of largest size. A coupling is the size of eQVzz/h, for the isotope's tabulated quadrupole moment Q (Stone, IAEA, INDC(NDS)-0833, 2021). A site's number counts its element's sites in the structure's order.", "Our tests had no ²H. Where water or a CH₃, NH₃ or NH₄ group turns, a measured coupling is an average, and can be far smaller.", "The remaining notes are on the crystal's structure and ground state.", "The gap of an oxide of Zn, Cd, In or tetravalent Sn in r²SCAN is often half the real one."], "caution": "The crystal's structure or ground state is in some doubt; see the notes after the results.", "structure": {"cell": {"a": 6.721, "b": 10.226, "c": 3.428, "beta": 122.06}, "sites": [["Cd", "4b", 0, 0.1529, 0], ["O", "2a", 0.1119, 0, 0.6022], ["O", "2a", 0.688, 0, 0.6288], ["O", "4b", 0.3821, 0.2194, 0.3792], ["H", "2a", 0.2813, 0, 0.7776], ["H", "2a", 0.6747, 0, 0.3335], ["H", "4b", 0.4813, 0.141, 0.4766]], "relaxed_in": "r²SCAN", "starting_structure": "a calculated one from the Materials Project"}, "values": {"sites": {"Cd": {"Vzz_1e21_V_per_m2": -2.72, "asymmetry": 0.23}, "O1": {"Vzz_1e21_V_per_m2": 11.3, "asymmetry": 0.17, "Vzz_axis": "towards a neighbouring H", "isotope": "17O", "quadrupole_coupling_size_MHz": 7.02, "highest_NQR_line_MHz": 2.09}, "O2": {"Vzz_1e21_V_per_m2": 11.9, "asymmetry": 0.07, "Vzz_axis": "towards a neighbouring H", "isotope": "17O", "quadrupole_coupling_size_MHz": 7.35, "highest_NQR_line_MHz": 2.2}, "O3": {"Vzz_1e21_V_per_m2": 9.11, "asymmetry": 0.09, "Vzz_axis": "towards a neighbouring H", "isotope": "17O", "quadrupole_coupling_size_MHz": 5.64, "highest_NQR_line_MHz": 1.69}, "H1": {"Vzz_1e21_V_per_m2": 4.47, "asymmetry": 0.01, "isotope": "2H", "quadrupole_coupling_size_MHz": 0.309, "highest_NQR_line_MHz": 0.233}, "H2": {"Vzz_1e21_V_per_m2": 4.35, "asymmetry": 0.0, "isotope": "2H", "quadrupole_coupling_size_MHz": 0.3, "highest_NQR_line_MHz": 0.226}, "H3": {"Vzz_1e21_V_per_m2": 3.5, "asymmetry": 0.01, "isotope": "2H", "quadrupole_coupling_size_MHz": 0.242, "highest_NQR_line_MHz": 0.182}}}, "ground_state": {"method": "r²SCAN", "program": "dft", "energy_above_hull_meV_per_atom": 0, "magnetic_order": "none"}, "notes_on_the_results": {"notes": ["By Löwdin's projections, O1's p orbital along the axis of Vzz holds 1.52 electrons, and the two across it 1.85 each on average; O2's p orbital along the axis of Vzz holds 1.51 electrons, and the two across it 1.83 each on average; O3's p orbital along the axis of Vzz holds 1.57 electrons, and the two across it 1.85 each on average. These counts move charge from anions to cations, so they compare only between sites with like neighbours, and to about 0.03 electron. In our tests such counts followed large changes of a gradient, but not always those of about 10%.", "The remaining notes are on the crystal's structure and ground state.", "The crystal's relaxation moved far from the starting structure."]}, "run_times": {"this_property": ["r²SCAN single point with electric field gradients (10 atoms, 396 k-points): 21 s on 4 vCPUs (AMD EPYC).", "r²SCAN single point (10 atoms, 396 k-points): 25 s on 4 vCPUs (AMD EPYC).", "Together these used 3.1 vCPU-minutes."]}}